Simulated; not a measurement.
{"formula": "FrSn5Cl11", "space_group": "C2/m", "property": "electric field gradients and quadrupole couplings", "method": {"name": "r²SCAN+rVV10", "program": "dft", "known_error": "In our tests on 74 crystals, 83 quadrupole couplings of various elements lay typically 10% from the measured ones, and within 25% four times in five, though small ones can be far off."}, "notes": ["The gradients are for atoms at rest. Vzz is the tensor's principal value of largest size. A coupling is the size of eQVzz/h, for the isotope's tabulated quadrupole moment Q (Stone, IAEA, INDC(NDS)-0833, 2021). A site's number counts its element's sites in the structure's order.", "Spin–orbit coupling is left out, which can move the gradients at and beside Sn. In our tests it moved some heavy elements' by next to nothing, and Bi's in Bi₂Se₃ by over half.", "We haven't compared a gradient at Fr with measurement, so the known error doesn't cover it.", "The remaining notes are on the crystal's structure and ground state.", "Nearly all the compounds of Fr from which the hull is built are copies of like elements' compounds, so a missing competing phase is likelier than usual.", "The gap of a halide in r²SCAN+rVV10 is typically 25 to 35% too narrow, by our tests."], "caution": "Some of these results are doubtful; see the notes after them.", "structure": {"cell": {"a": 11.657, "b": 12.997, "c": 7.095, "beta": 109.25}, "sites": [["Fr", "2a", 0, 0, 0], ["Sn", "2b", 0, 0.5, 0], ["Sn", "8j", 0.1917, 0.1738, 0.7056], ["Cl", "2c", 0, 0, 0.5], ["Cl", "4i", 0.3126, 0, 0.6209], ["Cl", "8j", 0.1123, 0.2338, 0.3015], ["Cl", "8j", 0.1697, 0.3697, 0.8989]], "relaxed_in": "r²SCAN+rVV10", "starting_structure": "a guess, made by putting other elements into another crystal's structure, with its cell estimated from like compounds, by learned potentials and a fit to DFT's volumes"}, "values": {"sites": {"Fr": {"Vzz_1e21_V_per_m2": -16.0, "asymmetry": 0.81}, "Sn1": {"Vzz_1e21_V_per_m2": -5.04, "asymmetry": 0.66}, "Sn2": {"Vzz_1e21_V_per_m2": -8.78, "asymmetry": 0.55}, "Cl1": {"Vzz_1e21_V_per_m2": -4.58, "asymmetry": 0.12, "Vzz_axis": "at 78° to its shortest bond (to Sn)", "isotope": "35Cl", "quadrupole_coupling_size_MHz": 9.04, "highest_NQR_line_MHz": 4.53}, "Cl2": {"Vzz_1e21_V_per_m2": 3.74, "asymmetry": 0.45, "Vzz_axis": "along b", "isotope": "35Cl", "quadrupole_coupling_size_MHz": 7.38, "highest_NQR_line_MHz": 3.81}, "Cl3": {"Vzz_1e21_V_per_m2": -8.48, "asymmetry": 0.97, "isotope": "35Cl", "quadrupole_coupling_size_MHz": 16.8, "highest_NQR_line_MHz": 9.61}, "Cl4": {"Vzz_1e21_V_per_m2": -7.16, "asymmetry": 0.46, "Vzz_axis": "at 83° to its shortest bond (to Sn)", "isotope": "35Cl", "quadrupole_coupling_size_MHz": 14.1, "highest_NQR_line_MHz": 7.32}}}, "ground_state": {"method": "r²SCAN+rVV10", "program": "dft", "energy_above_hull_meV_per_atom": 61, "magnetic_order": "none"}, "notes_on_the_results": {"notes": ["By Löwdin's projections, Cl1's p orbital along the axis of Vzz holds 1.94 electrons, and the two across it 1.82 each on average; Cl3's p orbital along the axis of Vzz holds 1.93 electrons, and the two across it 1.76 each on average; Cl4's p orbital along the axis of Vzz holds 1.92 electrons, and the two across it 1.77 each on average. These counts move charge from anions to cations, so they compare only between sites with like neighbours, and to about 0.03 electron. In our tests an imbalance of under 0.2 electron followed the gradient poorly.", "Where the asymmetry is near 1, Vzz's sign and axis say little."]}, "run_times": {"this_property": ["r²SCAN+rVV10 single point with electric field gradients (17 atoms, 90 k-points): 24 s on 16 vCPUs (Intel Xeon).", "r²SCAN+rVV10 single point (17 atoms, 90 k-points): 12 s on 16 vCPUs (AMD EPYC).", "Together these used 9.6 vCPU-minutes."]}}